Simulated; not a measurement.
{"formula": "Pb2MnI6", "space_group": "P-31m", "property": "magnetic ground state among collinear orders", "method": {"name": "r²SCAN+U+rVV10 (U = 1.7 eV on Mn)", "program": "dft", "known_error": "On oxides and halides with a U in our tests, it told rightly whether a magnet has a net moment or is an antiferromagnet in 158 of 184, missed measured ordered moments by 0.3 μB on average, and gave an order to 10 of 11 that really have none. Its competing phases and elements may have used any of our builds. Put on one zero, their energies agreed within 0.13 meV per atom in nine of ten, but about one magnetic run in fifty ended in another state."}, "notes": ["The moments are spins alone, and a site's is that within a sphere whose radius is about 0.4 of its atom's shortest bond.", "The values with spin–orbit coupling rest on a further run, with no atom moved and the spins started along c. All the others leave it out.", "In our tests on five chlorides and bromides, the gap in r²SCAN with a U was up to 1.5 eV too narrow.", "With spin–orbit coupling a gap in r²SCAN+U+rVV10 is usually too narrow, so it needn't be nearer the real one than the gap without."], "caution": "Some of these results are doubtful; see the notes after them.", "values": {"magnetic_order": "antiferromagnetic", "kind_of_order_is_decided_in_this_method": false, "net_moment_μB_per_formula_unit": 0.0, "site_moments_μB": {"Mn": [4.65, -4.65]}, "with_spin_orbit": {"sizes_of_spin_moments_μB": {"Mn": 4.65}}, "without_it_on_the_same_k_points": {"sizes_of_spin_moments_μB": {"Mn": 4.65}}, "list_of_orders": [{"order": "the ground state's order (spins opposed in all of the Mn–Mn pairs at 6.98 Å and none at 7.72 Å)", "energy_meV_per_magnetic_atom": -0.5}, {"order": "spins opposed in all of the Mn–Mn pairs at 6.98 Å and 2/3 at 7.72 Å", "energy_meV_per_magnetic_atom": -0.5}, {"order": "spins opposed in none of the Mn–Mn pairs at 6.98 Å and 2/3 at 7.72 Å", "energy_meV_per_magnetic_atom": -0.3}, {"order": "parallel spins", "energy_meV_per_magnetic_atom": 0}]}, "structure": {"cell": {"a": 7.722, "c": 6.983}, "sites": [["Pb", "2c", "1/3", "2/3", 0], ["Mn", "1a", 0, 0, 0], ["I", "6k", 0.3059, 0, 0.254]], "relaxed_in": "r²SCAN+U+rVV10 (U = 1.7 eV on Mn)", "starting_structure": "a guess, made by putting other elements into another crystal's structure, and relaxing or resizing it with learned potentials"}, "ground_state": {"method": "r²SCAN+U+rVV10", "program": "dft", "energy_above_hull_meV_per_atom": 13}, "notes_on_the_results": {"notes": ["By their coarse meshes of k-points, the list's energies can be several meV off.", "The lowest orders that were compared lie within 1 meV per magnetic atom of each other, so in this method the crystal would order only below about 10 K, if at all, unless other pairs of spins couple more strongly.", "The magnetic order is undecided, since the lowest states are too close to rank with confidence. One of them has a net moment of 5.0 μB per formula unit, and the values are for another. Spins are opposed in all of the Mn–Mn pairs at 6.98 Å and in none at 7.72 Å. The spins form alternating (001) layers, 7.0 Å apart. With its spins parallel, the net moment is 5.00 μB per formula unit, which counts the spin outside the spheres too.", "This is the lowest state found from eight collinear starts. The list's distances and energies, per Mn, are from rougher runs with fewer k-points, on the structure relaxed from parallel spins. With the full k-points, and relaxed only where that promised a gain, this state lies 0.5 meV per Mn below parallel spins. Relaxing this order promised next to no gain, so its structure is the one to which the parallel start relaxed.", "The ground state's band edges weren't searched for again with spin–orbit coupling, so its gap with that may be too wide."]}}